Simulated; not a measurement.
{"formula": "Li4PbPdO6", "space_group": "C2", "property": "band gap under pressure", "method": {"name": "r²SCAN, from cells of slightly less and more volume with the shape and atoms relaxed, at 0 K", "program": "dft", "known_error": "In our tests of r²SCAN on nine mostly stiff crystals without moments, the gap's dE/d ln V was on average 1.0 eV from the measured one and its dE/dP 7 meV per GPa, though a soft crystal's error per GPa can be many times that."}, "notes": ["The slopes leave out spin–orbit coupling, which can change them.", "The remaining notes are on the crystal's structure and ground state.", "In our tests on compounds of Rh, Ir, Pd, Pt or Au with oxygen or a halogen, the gap in r²SCAN was typically 30 to 50% narrower than HSE06's, which may itself be too wide."], "caution": "Some of these results are doubtful; see the notes after them.", "values": {"gap_slope_with_pressure_meV_per_GPa": -7.8, "gap_slope_with_log_volume_eV": 0.69, "least_direct_gap_slope_with_log_volume_eV": -0.26, "hydrostatic_bulk_modulus_GPa": 87.7}, "structure": {"cell": {"a": 5.284, "b": 9.326, "c": 5.15, "beta": 108.33}, "sites": [["Li", "2a", 0, 0, 0], ["Li", "2a", 0, 0.2895, 0], ["Li", "2a", 0, 0.6174, 0], ["Li", "2b", 0, 0.4701, 0.5], ["Pb", "2b", 0, 0.805, 0.5], ["Pd", "2b", 0, 0.1357, 0.5], ["O", "4c", 0.227, 0.2878, 0.7376], ["O", "4c", 0.2384, 0.1373, 0.2637], ["O", "4c", 0.2274, 0.9818, 0.7403]], "relaxed_in": "r²SCAN", "starting_structure": "a calculated one from the Open Quantum Materials Database"}, "ground_state": {"method": "r²SCAN", "program": "dft", "energy_above_hull_meV_per_atom": 0, "band_gap_eV": 2.23, "band_gap_with_spin_orbit_eV": 2.22, "magnetic_order": "none"}, "notes_on_the_results": {"notes": ["With 2% less and more volume (steps of 0.02 in ln V), and the shape and atoms relaxed, the pressure changes by +1.83 and −1.67 GPa, which is a bulk modulus of 87.7 GPa. Each 1% of volume changes a by 0.19%, b by 0.41% and c by 0.29%, and the angles too.", "The r²SCAN gap changes by −13 meV when squeezed and by +14 meV when stretched, so dE/d ln V is 0.69 eV and dE/dP is −7.8 meV per GPa.", "The least direct gap changes by +6 meV when squeezed and by −5 meV when stretched, so its dE/d ln V is −0.26 eV and its dE/dP is 2.9 meV per GPa.", "A slope of under 1 eV in the volume is within the method's error, so even its sign is unsure."]}, "run_times": {"this_property": ["r²SCAN relaxation in a fixed cell, 7 runs (12 atoms, 288 k-points): from 15 s (1 step) to 32 s (4 steps) on 16 vCPUs (Intel Xeon), summing to 2.5 min.", "r²SCAN single point with band energies, 3 runs (12 atoms, 80 k-points, bands at 76 k-points): 22 to 23 s each on 4 vCPUs (Intel Xeon), summing to 68 s.", "Together these used 45 vCPU-minutes."]}}